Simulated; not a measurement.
{"formula": "Zr3N4", "space_group": "Pnma", "property": "dielectric response", "method": {"name": "r²SCAN perturbation theory, at 0 K", "program": "dft", "known_error": "In our tests against measurements, in r²SCAN, electronic permittivities over 5, in transition metals' compounds, were typically 16% too high (12 crystals), and static ones over 40 were from 6 to 130% too high, the largest worst (8, mostly measured at room temperature)."}, "notes": ["In our tests on crystals that have gaps under 1.5 eV and no Pb or Bi, the electronic permittivity was up to 40% off.", "The indices and the reflectance, at normal incidence, hold well below the gap and above the vibrations, and the polarisability is by Clausius and Mossotti's relation. A single permittivity is a mean over directions, and the single index and the reflectance follow from the mean electronic permittivity. The principal indices are listed lowest first, and the birefringence is their spread.", "Tensors have x along a and y in the plane of a and b, and a Born tensor is that of the atom at its site's listed position, with a row for each direction of the field. An element's sites are numbered in the structure's order.", "The listed frequencies are harmonic, at Γ and transverse, with each degenerate set given once. Stability away from Γ wasn't calculated.", "The remaining notes are on the crystal's structure and ground state.", "The gap in r²SCAN is typically 20 to 30% too narrow, by our tests."], "structure": {"cell": {"a": 9.798, "b": 3.282, "c": 10.818}, "sites": [["Zr", "4c", 0.0691, 0.25, 0.1249], ["Zr", "4c", 0.1069, 0.25, 0.5936], ["Zr", "4c", 0.2308, 0.25, 0.8529], ["N", "4c", 0.0059, 0.25, 0.7745], ["N", "4c", 0.2625, 0.25, 0.2151], ["N", "4c", 0.3568, 0.25, 0.4818], ["N", "4c", 0.397, 0.25, 0.9723]], "relaxed_in": "r²SCAN", "starting_structure": "a calculated one from the Materials Project"}, "values": {"static_permittivity": 57.0, "electronic_permittivity": 9.66, "ionic_permittivity": 47.4, "refractive_index": 3.11, "principal_refractive_indices": [3.006, 3.154, 3.16], "birefringence": 0.154, "reflectance_below_the_gap": 0.263, "electronic_polarisability_Å3_per_formula_unit": 15.4, "static_permittivity_tensor": [[54.6, 0, 0], [0, 69.9, 0], [0, 0, 46.5]], "electronic_permittivity_tensor": [[9.03, 0, 0], [0, 9.95, 0], [0, 0, 9.99]], "born_charges_e": [{"site": "Zr1", "mean": 5.61, "tensor": [[5.46, 0, -0.4], [0, 6.57, 0], [0.13, 0, 4.79]]}, {"site": "Zr2", "mean": 5.15, "tensor": [[4.65, 0, 0.17], [0, 4.88, 0], [0.3, 0, 5.92]]}, {"site": "Zr3", "mean": 5.53, "tensor": [[4.99, 0, 0.06], [0, 5.68, 0], [0.65, 0, 5.91]]}, {"site": "N1", "mean": -4.17, "tensor": [[-3.79, 0, 0.69], [0, -4.43, 0], [0.77, 0, -4.28]]}, {"site": "N2", "mean": -4.05, "tensor": [[-3.56, 0, -0.46], [0, -4.33, 0], [-0.58, 0, -4.27]]}, {"site": "N3", "mean": -4.12, "tensor": [[-3.61, 0, -0.58], [0, -4.58, 0], [-0.25, 0, -4.16]]}, {"site": "N4", "mean": -3.94, "tensor": [[-4.14, 0, -0.55], [0, -3.78, 0], [-0.33, 0, -3.91]]}], "infrared_active_frequencies_cm-1": [85, 93, 105, 121, 135, 147, 174, 206, 235, 250, 257, 261, 273, 311, 313, 344, 355, 400, 426, 433, 452, 468, 490, 529, 541, 570, 647, 659, 683, 692, 721, 730], "permittivity_that_each_adds": [0.8, 4.41, 5.91, 0.01, 0.07, 0.0, 1.2, 0.33, 3.03, 14.6, 1.64, 0.78, 0.59, 2.81, 7.72, 0.15, 0.68, 0.0, 0.16, 0.35, 0.05, 0.72, 0.19, 0.61, 0.01, 0.02, 0.25, 0.09, 0.06, 0.01, 0.06, 0.01], "other_optical_frequencies_cm-1": [61, 70, 94, 97, 111, 112, 116, 121, 135, 136, 137, 157, 167, 168, 203, 203, 216, 222, 247, 285, 287, 291, 312, 330, 336, 358, 379, 386, 401, 402, 425, 436, 443, 490, 501, 504, 509, 517, 558, 565, 567, 591, 592, 595, 619, 723, 727, 743, 780], "highest_polar_longitudinal_frequency_cm-1": 760}, "measured": ["Measured on Zr3N4 (phase not stated): refractive index 3.2.", "Measured on Zr3N4 (amorphous): static permittivity 36 (film, grown by atomic layer deposition)."], "ground_state": {"method": "r²SCAN", "program": "dft", "energy_above_hull_meV_per_atom": 0, "magnetic_order": "none"}, "notes_on_the_results": {"notes": ["Of the 47.4 that the ions add to the mean permittivity, 14.6 comes from the vibration at 250 cm⁻¹ (kinetic energy 87% N and 13% Zr), 7.72 from that at 313 cm⁻¹ (81% N and 19% Zr) and 5.91 from that at 105 cm⁻¹ (82% Zr and 18% N). The lowest vibration that adds 0.1 or more is at 85 cm⁻¹ (90% Zr and 10% N), and adds 0.80. The polar vibrations' mean frequency, weighted by what each adds and taken over inverse squares, is 169 cm⁻¹.", "The lowest optical vibration's kinetic energy is 94% Zr, and the highest one's 95% N.", "The structure's symmetry forbids piezoelectricity."]}, "run_times": {"this_property": ["r²SCAN DFPT Γ-point phonons, permittivity and Born charges with their ground state (28 atoms, 84 k-points, 576-point k-mesh for the field's response in a reduced basis): 26 min on 16 vCPUs (Intel Xeon)."]}}